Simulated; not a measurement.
{"formula": "Nb3Pt4Ga2", "space_group": "C2/m", "property": "relaxed structure and formation energy", "method": {"name": "r²SCAN", "program": "our DFT code", "known_error": "On alloys and other crystals with few anions or none in our tests, it missed measured formation enthalpies by 0.05 eV per atom and volumes by 1.5% on average. Its competing phases and elements may have used any of our builds. Put on one zero, their energies agreed within 0.13 meV per atom in nine of ten, but about one magnetic run in fifty ended in another state."}, "notes": ["A learned potential took the relaxation's first steps, and DFT finished it. No distortion of lower symmetry was looked for, except any that an order of spins or orbitals brings, so the crystal may be unstable against one.", "The values with spin–orbit coupling rest on a further run, with no atom moved. All the others leave it out. In our tests on six compounds, our DFT code and VASP differed by 0.01 eV per atom on average in the coupling's effect on the formation energy.", "The hull is built from a list of measured and predicted phases of these elements, in the same method. Most of those were relaxed by a learned potential and then loosely by DFT, which in a few left the potential's cell as it was.", "In our tests the cohesive energies of 22 transition metals missed by 0.4 eV per atom on average, and a compound carries its elements' errors in proportion.", "The states at the Fermi level are averaged over about 0.1 eV.", "A label such as Nb1 counts that element's sites, in the structure's order.", "The formation energy is relative to bcc Nb, fcc Pt and α-Ga.", "Our list of phases has no other structure of this formula, so none was compared."], "values": {"formation_energy_eV_per_atom": -0.75, "energy_above_hull_meV_per_atom": 0, "cohesive_energy_eV_per_atom": 6.05, "band_gap_eV": 0.0, "states_at_fermi_level_per_eV_per_atom": 0.31, "unenhanced_sommerfeld_coefficient_mJ_per_K2_per_mol_of_atoms": 0.74, "density_g_per_cm3": 14.13, "volume_Å3_per_atom": 15.65, "magnetic_order": "none", "formation_energy_with_spin_orbit_eV_per_atom": -0.738, "band_gap_with_spin_orbit_eV": 0.0, "states_at_fermi_level_with_spin_orbit_per_eV_per_atom": 0.33, "dimensions_of_bonding": 3, "is_polar": false, "nearest_neighbours_Å": {"Pt–Ga": 2.53, "Nb–Nb": 2.68}, "neighbours": {"Nb1": "2 Nb at 2.68 Å, 8 Pt (4 at 2.87, 2 at 2.91 and 2 at 2.99 Å) and 4 Ga at 2.94 Å", "Nb2": "2 Nb at 2.68 and 2.72 Å, 4 Ga (1 at 2.84, 2 at 2.95 and 1 at 2.97 Å) and 8 Pt at 2.88 to 2.96 Å", "Pt1": "3 Ga (2 at 2.57 and 1 at 2.62 Å), 2 Pt at 2.69 and 2.80 Å and 6 Nb at 2.88 to 2.96 Å", "Pt2": "2 Ga at 2.53 and 2.64 Å, 3 Pt (2 at 2.67 and 1 at 2.80 Å) and 6 Nb at 2.87 to 2.99 Å", "Ga": "5 Pt at 2.53 to 2.64 Å and 6 Nb at 2.84 to 2.97 Å"}, "shortest_distances_of_other_pairs_Å": {"Ga–Ga": 3.73}, "lowest_mixture_of_other_formulas": [{"formula": "NbPtGa", "space_group": "F-43m", "share_of_atoms": 0.667, "formation_energy_eV_per_atom": -0.723, "structure_is_from": "Alexandria"}, {"formula": "NbPt2", "space_group": "Immm", "share_of_atoms": 0.333, "formation_energy_eV_per_atom": -0.77, "structure_is_from": "the Materials Project"}], "energy_above_that_mixture_meV_per_atom": -11}, "structure": {"cell": {"a": 9.402, "b": 4.505, "c": 8.227, "beta": 126.05}, "sites": [["Nb", "2a", 0, 0, 0], ["Nb", "4i", 0.3346, 0, 0.3262], ["Pt", "4i", 0.0658, 0, 0.3924], ["Pt", "4i", 0.2866, 0, 0.9445], ["Ga", "4i", 0.3892, 0, 0.7209]], "relaxed_in": "r²SCAN", "before_relaxation": {"source": "a guess, made by putting other elements into another crystal's structure, and relaxing or resizing it with learned potentials", "space_group": "C2/m", "cell": {"a": 9.467, "b": 4.459, "c": 8.183, "beta": 124.39}, "sites": [["Nb", "2a", 0, 0, 0], ["Nb", "4i", 0.3358, 0, 0.3254], ["Pt", "4i", 0.0633, 0, 0.3876], ["Pt", "4i", 0.2879, 0, 0.9411], ["Ga", "4i", 0.3865, 0, 0.7163]]}}, "notes_on_the_results": {"notes": ["The relaxed crystal is itself among the listed phases, one built by analogy with a form of U₃Pt₄Ga₂.", "No lower state came from starting with parallel spins."]}, "run_times": {"relaxation_and_ground_state": ["The learned potential PET-MAD, first guess at the structure, which DFT may not use (9 atoms): 15 s on 4 vCPUs (AMD EPYC).", "Our DFT code, r²SCAN single point, 2 runs (9 atoms): 12 s (240 k-points, light settings) and 16 s (60 k-points, spin-polarised) on 4 vCPUs (AMD EPYC).", "Our DFT code, r²SCAN single point, 3 runs (9 atoms): from 7 s (648 k-points) to 11 s (240 k-points, spin-polarised, light settings) on 16 vCPUs (AMD EPYC), summing to 27 s.", "Our DFT code, r²SCAN relaxation (9 atoms, 288 k-points, 6 steps): 17 s on 16 vCPUs (AMD EPYC).", "Our DFT code, r²SCAN single point with band energies (9 atoms, 324 k-points, bands at 414 k-points): 12 s on 16 vCPUs (AMD EPYC).", "Our DFT code, r²SCAN single point with density of states (9 atoms, 162 k-points, 1,296-point k-mesh for the density of states): 10 s on 16 vCPUs (AMD EPYC).", "Our DFT code, r²SCAN+SOC single point with density of states (9 atoms, 162 k-points, 1,296-point k-mesh for the density of states): 39 s on 16 vCPUs (AMD EPYC).", "Together these used 31 vCPU-minutes."]}}